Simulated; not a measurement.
{"title": "The residual resistivity of Rh (fcc) with Cu on sites of Rh, 5.8 for each 100 of all its sites", "composition, at.%": {"Rh": 94.2, "Cu": 5.8}, "the perfect crystal": "Rh (fcc), Fm-3m (225)", "series": ["The residual resistivity of Rh (fcc) with Cu on sites of Rh", "The residual resistivity of Rh (fcc) with defects, about 6 for each 100 of all the crystal's sites", "The residual resistivity of metals with Cu on sites of the host, about 6 for each 100 of all the crystal's sites"], "method": "The Kubo–Greenwood formula, summed by our own script on the levels and velocities of plane-wave PAW DFT in VASP 6.6.1, in r²SCAN, PBEsol and LDA, all on structures that PBEsol relaxed at 400 eV on 2×2×2 k-points. Each method has one self-consistent run on each cell, on 8 other inequivalent k-points, at 400 eV, with a Gaussian smearing of 0.1 eV and the PBE PAW datasets Cu and Rh. The runs have no spin, and no moments were tried. A periodic cell conducts perfectly by itself, so each one's conductivity, as a mean over directions, was summed with an added scattering rate η of 0.1 to 0.5 eV (a Lorentzian's half width), and fitted to 1/(ρ + aη) + cη. The result is the cells' mean ρ, and the extrapolation is our own. The atoms are at rest, so it leaves out phonons, as well as grain boundaries, surfaces, spin–orbit coupling and localisation beyond the cell.", "structures found by": "Three supercells of different shapes each had 208 Rh sites. In each, 12 random Rh atoms were replaced by Cu. Each cell was shaken and relaxed on the learned potential PET-MAD, and PBEsol then relaxed its atoms and its cell. The disorder is frozen in, and wasn't annealed. We didn't calculate whether the crystal would hold so much, or would hold it in this form, so a real film may instead have other defects, clusters or a second phase.", "our tests": "We compared about 680 of our results with about 3 defects for each 100 sites, in PBEsol, with the dilute limit by another method and program, which they needn't match exactly. In hosts with ample carriers, about 530 defects with no spin gave a median of 0.99 times that limit, with four fifths between 0.78 and 1.22 times, and all between 0.3 and 2.5. Another 70 weak scatterers, whose limit is under 5 µΩ·cm, gave 0.8 to 2.3 times, and 34 that were run with spin 0.2 to 1.9. In semimetals and other hosts with few carriers, 46 gave 0.1 to 3.3 times. That leaves out the cases that we call unresolved and ten whose guests lay in another place, and no larger amount was compared. The functionals share these errors, so their spread is no bound on them.", "lab check": "This method narrowly passed its lab check on crystals. r²SCAN (or PBEsol, for three with moments) was off by a factor of 1.32 on average, where our limit for passing is 1.35, against the measured residual resistivities of 21 crystals with 2 to 26% of vacancies or solutes. It gave 0.6 to 1.3 times the measured value, but 3.5 times for one nitride whose perfect crystal is unstable. It put in the right order all ten pairs that differ only in amount, and whose measured values differ by over 20%. None had interstitials or exchanged atoms, and none was of NiAl, TiN, Ru, Mo, Rh or Ir.", "results": {"r²SCAN": {"the residual resistivity, in µΩ·cm": 14.5, "the same from each cell alone, µΩ·cm": [14.3, 13.6, 15.6], "the same from η of 0.2 to 0.6 eV, µΩ·cm": 14.9, "the same for the perfect crystal, which should give zero, µΩ·cm": 0.3, "states at the Fermi level, per eV and atom": 1.2, "the perfect crystal's states there": 1.1}, "PBEsol": {"the residual resistivity, in µΩ·cm": 14.3, "the same from each cell alone, µΩ·cm": [14.1, 13.5, 15.4], "the same from η of 0.2 to 0.6 eV, µΩ·cm": 14.8, "the same for the perfect crystal, which should give zero, µΩ·cm": 0.3, "states at the Fermi level, per eV and atom": 1.3, "the perfect crystal's states there": 1.2}, "LDA": {"the residual resistivity, in µΩ·cm": 14.4, "the same from each cell alone, µΩ·cm": [14.1, 13.6, 15.4], "the same from η of 0.2 to 0.6 eV, µΩ·cm": 14.8, "the same for the perfect crystal, which should give zero, µΩ·cm": 0.3, "states at the Fermi level, per eV and atom": 1.3, "the perfect crystal's states there": 1.2}}, "the methods' range, as % of their mean": 1, "the resistivity over the number of defects for each 100 of all the sites, µΩ·cm": {"r²SCAN": 2.5, "PBEsol": 2.5, "LDA": 2.5}, "each element's rough share of the states at the Fermi level within the atoms' spheres, in r²SCAN, %": {"Rh": 97, "Cu": 3}, "the relaxed cells, in PBEsol": {"density, g/cm³": 12.5, "the perfect crystal's density, g/cm³": 12.7, "swelling over the perfect crystal with as many sites, % by volume (unsure by 0.5 points or more)": -0.7, "the largest principal strain of any cell against the perfect crystal, at equal volumes, % (unsure by up to 2 points)": 0.1, "rms move of the atoms from their sites, Å": 0.01, "shortest and typical distance from an atom of the first element to the nearest of the second, Å": {"Cu–Cu": [2.59, 3.37], "Cu–Rh": [2.64, 2.65], "Rh–Rh": [2.63, 2.65]}}, "the first cell": {"vectors, Å": [[3.77, -9.413, 9.417], [3.765, -7.533, -11.301], [13.188, 5.648, 0.004]], "atoms, Å": [["Cu", 16.95, -11.3, -1.88], ["Cu", 9.42, -7.53, -5.65], ["Cu", 11.33, -11.31, 0.03], ["Cu", 15.07, -7.53, 0.0], ["Cu", 13.16, -11.31, 1.87], ["Cu", 7.56, -3.73, -7.55], ["Cu", 5.65, -9.41, -3.77], ["Cu", 15.07, 0.0, -3.76], ["Cu", 15.07, 0.0, 0.0], ["Cu", 7.54, -1.89, -1.88], ["Cu", 7.56, -3.77, 3.78], ["Cu", 9.4, -3.76, 5.64], ["Rh", 16.94, -3.77, -9.41], ["Rh", 16.95, -5.66, -7.53], ["Rh", 16.96, -7.53, -5.65], ["Rh", 15.07, -11.3, -3.76], ["Rh", 16.96, -9.42, -3.76], ["Rh", 18.84, -7.53, -3.76], ["Rh", 15.07, -13.18, -1.88], ["Rh", 18.83, -9.42, -1.88], ["Rh", 11.3, -5.65, -9.41], ["Rh", 13.19, -3.76, -9.41], ["Rh", 15.07, -1.87, -9.41], ["Rh", 9.42, -9.42, -7.53], ["Rh", 11.29, -7.54, -7.53], ["Rh", 13.18, -5.65, -7.53], ["Rh", 15.08, -3.76, -7.53], ["Rh", 9.43, -11.29, -5.65], ["Rh", 11.3, -9.41, -5.65], ["Rh", 13.18, -7.54, -5.66], ["Rh", 15.07, -5.64, -5.63], ["Rh", 16.96, -3.77, -5.64], ["Rh", 9.43, -13.18, -3.77], ["Rh", 11.31, -11.3, -3.76], ["Rh", 13.2, -9.42, -3.76], ["Rh", 15.07, -7.54, -3.76], ["Rh", 16.96, -5.65, -3.76], ["Rh", 9.42, -15.06, -1.88], ["Rh", 11.31, -13.17, -1.87], ["Rh", 13.2, -11.3, -1.87], ["Rh", 15.08, -9.42, -1.87], ["Rh", 16.95, -7.54, -1.88], ["Rh", 15.06, -11.29, 0.0], ["Rh", 16.94, -9.42, 0.0], ["Rh", 18.84, -7.53, 0.0], ["Rh", 5.65, -7.54, -9.42], ["Rh", 7.53, -5.64, -9.4], ["Rh", 9.43, -3.78, -9.42], ["Rh", 5.66, -9.42, -7.53], ["Rh", 7.55, -7.52, -7.52], ["Rh", 9.41, -5.64, -7.52], ["Rh", 11.29, -3.77, -7.53], ["Rh", 13.17, -1.88, -7.53], ["Rh", 15.07, 0.0, -7.53], ["Rh", 5.66, -11.3, -5.65], ["Rh", 7.54, -9.41, -5.64], ["Rh", 11.3, -5.66, -5.64], ["Rh", 13.18, -3.77, -5.65], ["Rh", 15.06, -1.89, -5.64], ["Rh", 7.54, -11.29, -3.76], ["Rh", 9.42, -9.41, -3.77], ["Rh", 11.3, -7.55, -3.77], ["Rh", 13.19, -5.65, -3.76], ["Rh", 15.08, -3.76, -3.75], ["Rh", 7.54, -13.18, -1.88], ["Rh", 9.42, -11.3, -1.88], ["Rh", 11.31, -9.42, -1.88], ["Rh", 13.19, -7.54, -1.88], ["Rh", 15.08, -5.65, -1.88], ["Rh", 16.96, -3.76, -1.88], ["Rh", 7.54, -15.06, 0.0], ["Rh", 9.43, -13.17, 0.01], ["Rh", 13.2, -9.42, 0.02], ["Rh", 16.95, -5.65, 0.0], ["Rh", 15.06, -9.42, 1.88], ["Rh", 16.95, -7.54, 1.88], ["Rh", 3.77, -7.53, -7.53], ["Rh", 5.66, -5.65, -7.53], ["Rh", 5.65, -7.54, -5.66], ["Rh", 7.53, -5.65, -5.65], ["Rh", 9.41, -3.77, -5.65], ["Rh", 11.29, -1.88, -5.66], ["Rh", 13.19, 0.0, -5.64], ["Rh", 7.53, -7.54, -3.78], ["Rh", 9.42, -5.64, -3.78], ["Rh", 11.29, -3.76, -3.77], ["Rh", 13.19, -1.88, -3.76], ["Rh", 5.66, -11.29, -1.89], ["Rh", 7.54, -9.4, -1.89], ["Rh", 9.42, -7.53, -1.89], ["Rh", 11.31, -5.66, -1.89], ["Rh", 13.17, -3.77, -1.89], ["Rh", 15.07, -1.88, -1.89], ["Rh", 7.55, -11.29, 0.0], ["Rh", 9.43, -9.42, 0.0], ["Rh", 11.31, -7.55, 0.0], ["Rh", 13.19, -5.66, 0.0], ["Rh", 15.07, -3.76, 0.0], ["Rh", 7.55, -13.18, 1.88], ["Rh", 9.43, -11.3, 1.89], ["Rh", 11.3, -9.42, 1.88], ["Rh", 13.19, -7.54, 1.88], ["Rh", 15.07, -5.65, 1.88], ["Rh", 16.96, -3.76, 1.88], ["Rh", 13.19, -9.41, 3.78], ["Rh", 15.07, -7.53, 3.76], ["Rh", 16.96, -5.66, 3.76], ["Rh", 3.77, -5.65, -5.65], ["Rh", 5.66, -3.77, -5.66], ["Rh", 7.53, -1.88, -5.65], ["Rh", 3.77, -7.53, -3.77], ["Rh", 5.64, -5.66, -3.77], ["Rh", 7.53, -3.77, -3.77], ["Rh", 9.42, -1.88, -3.78], ["Rh", 11.3, 0.01, -3.77], ["Rh", 13.19, 1.88, -3.76], ["Rh", 5.65, -7.53, -1.89], ["Rh", 7.53, -5.64, -1.88], ["Rh", 9.42, -3.77, -1.89], ["Rh", 11.3, -1.88, -1.89], ["Rh", 13.18, 0.0, -1.88], ["Rh", 5.65, -9.42, -0.01], ["Rh", 7.54, -7.54, 0.0], ["Rh", 9.43, -5.64, 0.0], ["Rh", 11.31, -3.77, 0.0], ["Rh", 13.19, -1.88, 0.0], ["Rh", 5.66, -11.3, 1.89], ["Rh", 7.54, -9.42, 1.88], ["Rh", 9.42, -7.53, 1.88], ["Rh", 11.3, -5.66, 1.89], ["Rh", 13.19, -3.77, 1.88], ["Rh", 15.07, -1.87, 1.89], ["Rh", 7.55, -11.3, 3.77], ["Rh", 9.42, -9.41, 3.77], ["Rh", 11.31, -7.53, 3.77], ["Rh", 13.18, -5.64, 3.77], ["Rh", 15.08, -3.76, 3.77], ["Rh", 13.18, -7.53, 5.65], ["Rh", 15.08, -5.64, 5.65], ["Rh", 16.96, -3.76, 5.66], ["Rh", 15.07, 1.88, -5.64], ["Rh", 3.77, -3.78, -3.77], ["Rh", 5.65, -1.89, -3.77], ["Rh", 7.53, -0.01, -3.76], ["Rh", 3.77, -5.65, -1.88], ["Rh", 5.65, -3.77, -1.88], ["Rh", 9.42, 0.0, -1.88], ["Rh", 11.31, 1.88, -1.88], ["Rh", 13.18, 3.76, -1.88], ["Rh", 3.77, -7.53, -0.01], ["Rh", 5.65, -5.65, 0.0], ["Rh", 7.54, -3.77, 0.01], ["Rh", 9.43, -1.9, 0.0], ["Rh", 11.31, 0.0, 0.01], ["Rh", 13.19, 1.88, 0.0], ["Rh", 5.66, -7.54, 1.88], ["Rh", 7.54, -5.65, 1.88], ["Rh", 9.42, -3.77, 1.89], ["Rh", 11.3, -1.88, 1.89], ["Rh", 13.19, 0.0, 1.88], ["Rh", 5.64, -9.42, 3.78], ["Rh", 7.53, -7.52, 3.76], ["Rh", 9.42, -5.65, 3.77], ["Rh", 11.3, -3.76, 3.77], ["Rh", 13.18, -1.88, 3.77], ["Rh", 15.08, 0.0, 3.76], ["Rh", 5.67, -11.31, 5.65], ["Rh", 7.54, -9.4, 5.66], ["Rh", 9.42, -7.52, 5.65], ["Rh", 11.3, -5.64, 5.66], ["Rh", 13.18, -3.77, 5.66], ["Rh", 15.07, -1.89, 5.65], ["Rh", 11.31, -7.55, 7.54], ["Rh", 13.18, -5.65, 7.54], ["Rh", 15.07, -3.76, 7.54], ["Rh", 1.9, -3.76, -1.88], ["Rh", 3.78, -1.88, -1.88], ["Rh", 5.65, 0.01, -1.88], ["Rh", 3.77, -3.77, 0.0], ["Rh", 5.65, -1.89, 0.0], ["Rh", 7.53, -0.02, 0.0], ["Rh", 9.42, 1.89, 0.01], ["Rh", 11.3, 3.77, 0.0], ["Rh", 3.77, -5.65, 1.88], ["Rh", 5.65, -3.77, 1.88], ["Rh", 7.53, -1.89, 1.89], ["Rh", 9.42, 0.0, 1.88], ["Rh", 11.31, 1.89, 1.89], ["Rh", 3.77, -7.53, 3.76], ["Rh", 5.66, -5.64, 3.76], ["Rh", 9.41, -1.87, 3.77], ["Rh", 11.3, 0.0, 3.77], ["Rh", 5.65, -7.53, 5.65], ["Rh", 7.54, -5.65, 5.65], ["Rh", 11.3, -1.88, 5.66], ["Rh", 5.65, -9.42, 7.53], ["Rh", 7.53, -7.52, 7.54], ["Rh", 9.43, -5.64, 7.53], ["Rh", 1.88, -1.89, 0.0], ["Rh", 3.78, 0.01, 0.0], ["Rh", 5.65, 1.89, 0.0], ["Rh", 1.89, -3.76, 1.88], ["Rh", 3.77, -1.88, 1.89], ["Rh", 5.65, 0.01, 1.89], ["Rh", 3.78, -3.77, 3.77], ["Rh", 3.77, -5.65, 5.65], ["Rh", 3.77, -7.53, 7.54], ["Rh", 3.77, -7.53, -11.3]]}, "run_times": ["relaxations with the learned potential PET-MAD, and not DFT, 4 runs (208 atoms): 20 to 39 s each on 4 vCPUs (AMD EPYC, Intel Xeon).", "PBEsol relaxation, in VASP, 4 runs (208 atoms): 1,520 to 3,860 s each on 32 vCPUs (AMD EPYC, Intel Xeon).", "r²SCAN single point with optical matrix elements, in VASP, 6 runs (208 atoms): 2,583 to 10,759 s each on 32 vCPUs (AMD EPYC, Intel Xeon).", "PBEsol single point with optical matrix elements, in VASP, 6 runs (208 atoms): 1,540 to 6,298 s each on 32 vCPUs (AMD EPYC, Intel Xeon).", "LDA single point with optical matrix elements, in VASP, 6 runs (208 atoms): 1,987 to 7,129 s each on 32 vCPUs (AMD EPYC)."]}